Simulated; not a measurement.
{"formula": "C13H22SSi2", "space_group": "P-1", "property": "Bader charges", "method": {"name": "r²SCAN+rVV10, with Bader's analysis of an all-electron density by linearised augmented plane waves (LAPW), on the structure that was relaxed by PAW", "program": "dft", "known_error": "We give no figure for the error by LAPW, which is used since the crystal has a C–C bond under 1.3 Å. How the electrons of a short C–C bond, triple or double, are divided between its two carbons is sensitive to the method and the basis, so those carbons' own charges are less sure than an element's mean."}, "notes": ["Sites are numbered by element in the order of the structure's list, and are given only where an element's atoms differ by 0.05 e or more.", "A Bader charge is not an oxidation state: in a salt it's usually smaller, and in an alloy it also counts how the atoms share the space.", "Our own script averages the atoms' charges, and gives any maximum of the density on a bond between two like atoms of a non-metal or metalloid to those atoms.", "The remaining notes are on the crystal's structure and ground state.", "In a crystal of molecules, the gap in r²SCAN+rVV10 was typically 35 to 45% narrower than by G₀W₀ in our tests."], "caution": "The crystal's structure or ground state is in some doubt; see the notes after the results.", "values": {"mean_charges_e": {"Si": 2.98, "C": -0.5, "H": 0.02, "S": 0.12}, "charges_of_unlike_sites_e": {"C1": -0.74, "C2": -0.76, "C3": -0.4, "C4": -0.53, "C5": 0.09, "C6": -0.78, "C7": -0.07, "C8": -0.55, "C9": -0.74, "C10": -0.43, "C11": -0.76, "C12": -0.08, "C13": -0.74, "H1": 0.01, "H2": -0.01, "H3": 0.01, "H4": 0.0, "H5": 0.03, "H6": 0.02, "H7": 0.05, "H8": 0.02, "H9": 0.06, "H10": 0.02, "H11": 0.01, "H12": 0.02, "H13": 0.0, "H14": 0.0, "H15": 0.04, "H16": 0.02, "H17": 0.02, "H18": 0.06, "H19": 0.03, "H20": 0.0, "H21": 0.0, "H22": 0.0}, "mean_basin_volumes_Å3": {"Si": 4.4, "C": 14.3, "H": 7.2, "S": 26.4}}, "structure": {"cell": {"a": 7.26, "b": 9.185, "c": 11.915, "alpha": 91.41, "beta": 96.92, "gamma": 100.42}, "sites": [["Si", "2i", 0.0922, 0.121, 0.3371], ["Si", "2i", 0.3137, 0.7085, 0.0412], ["C", "2i", 0.1387, 0.8346, 0.0448], ["C", "2i", 0.1572, 0.9783, 0.6992], ["C", "2i", 0.1166, 0.2487, 0.4617], ["C", "2i", 0.1509, 0.3332, 0.5452], ["C", "2i", 0.1424, 0.3915, 0.7434], ["C", "2i", 0.1666, 0.2335, 0.2174], ["C", "2i", 0.1942, 0.4324, 0.6402], ["C", "2i", 0.1872, 0.4851, 0.8407], ["C", "2i", 0.2535, 0.9873, 0.376], ["C", "2i", 0.2291, 0.5681, 0.9254], ["C", "2i", 0.3493, 0.6214, 0.1797], ["C", "2i", 0.3299, 0.6216, 0.4764], ["C", "2i", 0.4552, 0.1879, 0.9922], ["H", "2i", 0.002, 0.2279, 0.9478], ["H", "2i", 0.1818, 0.9144, 0.1169], ["H", "2i", 0.1293, 0.8975, 0.9684], ["H", "2i", 0.1666, 0.049, 0.7757], ["H", "2i", 0.0699, 0.3094, 0.1944], ["H", "2i", 0.2164, 0.5694, 0.2078], ["H", "2i", 0.191, 0.6295, 0.4338], ["H", "2i", 0.2071, 0.049, 0.6327], ["H", "2i", 0.065, 0.2798, 0.7492], ["H", "2i", 0.2511, 0.8989, 0.7172], ["H", "2i", 0.1667, 0.1622, 0.1428], ["H", "2i", 0.2141, 0.927, 0.45], ["H", "2i", 0.2469, 0.9052, 0.3068], ["H", "2i", 0.4226, 0.7063, 0.2439], ["H", "2i", 0.4297, 0.723, 0.4666], ["H", "2i", 0.3086, 0.2984, 0.2389], ["H", "2i", 0.3531, 0.262, 0.9914], ["H", "2i", 0.3796, 0.5279, 0.4405], ["H", "2i", 0.4376, 0.5375, 0.1752], ["H", "2i", 0.4003, 0.0446, 0.3949], ["H", "2i", 0.3993, 0.0966, 0.9298], ["H", "2i", 0.4689, 0.1416, 0.0757], ["S", "2i", 0.3257, 0.6103, 0.6269]], "relaxed_in": "r²SCAN+rVV10", "starting_structure": "a measured one from the Crystallography Open Database"}, "ground_state": {"method": "r²SCAN+rVV10", "program": "dft", "energy_above_hull_meV_per_atom": 195, "magnetic_order": "none"}, "notes_on_the_results": {"notes": ["The basins leave out 2% of the cell, where the density is under 0.001 electrons per bohr³.", "The remaining notes are on the crystal's structure and ground state.", "The crystal's relaxation moved far from the starting structure.", "Its volume ends 8% smaller than in the measured structure from which it began. The calculation leaves out thermal and zero-point expansion."]}, "run_times": {"this_property": ["r²SCAN+rVV10 all-electron LAPW single point with Bader charges (76 atoms, 60 k-points): 6.3 min on 16 vCPUs (Intel Xeon)."]}}